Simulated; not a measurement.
{"formula": "C3H5LiO4", "space_group": "P2_1/c", "property": "electric field gradients and quadrupole couplings", "method": {"name": "r²SCAN+rVV10", "program": "dft", "known_error": "In our tests on 74 crystals, 83 quadrupole couplings of various elements lay typically 10% from the measured ones, and within 25% four times in five, though small ones can be far off."}, "notes": ["The gradients are for atoms at rest. Vzz is the tensor's principal value of largest size. A coupling is the size of eQVzz/h, for the isotope's tabulated quadrupole moment Q (Stone, IAEA, INDC(NDS)-0833, 2021). A site's number counts its element's sites in the structure's order.", "Our tests had no ²H. Where water or a CH₃, NH₃ or NH₄ group turns, a measured coupling is an average, and can be far smaller.", "The remaining notes are on the crystal's structure and ground state.", "The gap in r²SCAN+rVV10 is typically 20 to 30% too narrow, by our tests."], "caution": "Some of these results are doubtful; see the notes after them.", "structure": {"cell": {"a": 4.982, "b": 11.395, "c": 8.69, "beta": 106.86}, "sites": [["Li", "4e", 0.1816, 0.1004, 0.2222], ["H", "4e", 0.2181, 0.61, 0.644], ["H", "4e", 0.2963, 0.0921, 0.7637], ["H", "4e", 0.3052, 0.6956, 0.232], ["H", "4e", 0.3383, 0.0241, 0.5885], ["H", "4e", 0.4475, 0.7105, 0.9757], ["C", "4e", 0.1176, 0.2366, 0.4913], ["C", "4e", 0.4238, 0.0909, 0.6797], ["C", "4e", 0.4113, 0.211, 0.6006], ["O", "4e", -0.0104, 0.175, 0.0215], ["O", "4e", 0.0205, 0.1673, 0.3757], ["O", "4e", 0.294, 0.5599, 0.7397], ["O", "4e", 0.5111, 0.6992, 0.2825]], "relaxed_in": "r²SCAN+rVV10", "starting_structure": "a measured one from the Crystallography Open Database"}, "values": {"sites": {"Li": {"Vzz_1e21_V_per_m2": 0.139, "asymmetry": 0.23, "Vzz_axis": "at 85° to its shortest bond (to O)", "isotope": "7Li", "quadrupole_coupling_size_MHz": 0.135, "highest_NQR_line_MHz": 0.068}, "H1": {"Vzz_1e21_V_per_m2": 2.98, "asymmetry": 0.16, "isotope": "2H", "quadrupole_coupling_size_MHz": 0.206, "highest_NQR_line_MHz": 0.163}, "H2": {"Vzz_1e21_V_per_m2": 2.63, "asymmetry": 0.07, "isotope": "2H", "quadrupole_coupling_size_MHz": 0.182, "highest_NQR_line_MHz": 0.139}, "H3": {"Vzz_1e21_V_per_m2": 2.86, "asymmetry": 0.16, "isotope": "2H", "quadrupole_coupling_size_MHz": 0.197, "highest_NQR_line_MHz": 0.156}, "H4": {"Vzz_1e21_V_per_m2": 2.68, "asymmetry": 0.08, "isotope": "2H", "quadrupole_coupling_size_MHz": 0.185, "highest_NQR_line_MHz": 0.142}, "H5": {"Vzz_1e21_V_per_m2": 2.57, "asymmetry": 0.06, "isotope": "2H", "quadrupole_coupling_size_MHz": 0.177, "highest_NQR_line_MHz": 0.136}, "C1": {"Vzz_1e21_V_per_m2": 4.04, "asymmetry": 0.36}, "C2": {"Vzz_1e21_V_per_m2": 3.72, "asymmetry": 0.3}, "C3": {"Vzz_1e21_V_per_m2": 3.49, "asymmetry": 0.17}, "O1": {"Vzz_1e21_V_per_m2": -12.4, "asymmetry": 0.57, "isotope": "17O", "quadrupole_coupling_size_MHz": 7.7, "highest_NQR_line_MHz": 2.18}, "O2": {"Vzz_1e21_V_per_m2": -11.6, "asymmetry": 0.74, "isotope": "17O", "quadrupole_coupling_size_MHz": 7.17, "highest_NQR_line_MHz": 1.98}, "O3": {"Vzz_1e21_V_per_m2": -15.8, "asymmetry": 0.99, "isotope": "17O", "quadrupole_coupling_size_MHz": 9.8, "highest_NQR_line_MHz": 2.6}, "O4": {"Vzz_1e21_V_per_m2": 15.9, "asymmetry": 0.97, "isotope": "17O", "quadrupole_coupling_size_MHz": 9.84, "highest_NQR_line_MHz": 2.61}}}, "ground_state": {"method": "r²SCAN+rVV10", "program": "dft", "energy_above_hull_meV_per_atom": 155, "magnetic_order": "none"}, "notes_on_the_results": {"notes": ["Where the asymmetry is near 1, Vzz's sign and axis say little."]}, "run_times": {"this_property": ["r²SCAN+rVV10 single point with electric field gradients (52 atoms, 108 k-points): 26 s on 16 vCPUs (AMD EPYC)."]}}